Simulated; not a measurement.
{"formula": "La2O2Te", "space_group": "I4/mmm", "property": "core-level shift in X-ray photoemission", "of": {"line": "O 1s", "reference": "IrO₂, in space group 136"}, "method": {"name": "r²SCAN without spin–orbit coupling, with a core electron taken out of one atom in a supercell of 45 atoms, and the valence electrons relaxed (ΔSCF). Our own script subtracts the reference crystal's result", "program": "VASP 6.6.1, with our DFT code and pydefect 0.10.1 for a charged supercell's images", "known_error": "In our tests on 16 lines of oxides with a gap, 11 shifts were 0.4 to 1.5 eV above the measured ones, by 1.1 on average, and the others, which were Ti's and those of the narrow-gap Bi₂O₂Se, were up to 0.8 below them."}, "notes": ["The hole leaves the supercell charged. The screening part includes a correction of +0.34 eV for its periodic images, with the electrons' permittivity of 5.6 to 6.5 that our DFT code gives in r²SCAN.", "Counted from the valence band's top, as the known error's measurements of such crystals are too, a shift tells as much of that top as of the atom's charge. Counted from the Fermi level, as most spectra are, the line would lie higher by up to that top's real distance from the conduction band. The top is r²SCAN's, whose error differs between kinds of state, so a small shift between two crystals with unlike tops may be the functional's.", "If the valence band's top is mainly of the p states of Te, spin–orbit coupling would raise it, and the shift with it, by tenths of an eV.", "A positive shift is a higher binding energy than the reference's. The initial-state part is from the level's depth in the ground state, and the screening part is positive where the hole is screened less well than in the reference. Satellites, vibrations and surfaces are left out.", "The level's depth is from the crystal's own cell, and the screening part from two runs of the supercell with the same settings, with the hole and without. There the hole's atom is a species of its own, and the others may have softer PAW files.", "The reference was calculated at its measured structure.", "The remaining notes are on the crystal's structure and ground state.", "The gap in r²SCAN is typically 20 to 30% too narrow, by our tests.", "With spin–orbit coupling a gap in r²SCAN is usually too narrow, so it needn't be nearer the real one than the gap without."], "structure": {"cell": {"a": 4.131, "c": 13.159}, "sites": [["La", "4e", 0, 0, 0.3409], ["O", "4d", 0, 0.5, 0.25], ["Te", "2a", 0, 0, 0]], "relaxed_in": "r²SCAN", "starting_structure": "a measured one from the Crystallography Open Database"}, "values": {"binding_energy_from_the_valence_band_top_eV": 528.98, "binding_energy_shift_eV": -1.02, "initial_state_part_eV": -2.12, "screening_part_eV": 1.1, "counted_from": "the valence band's top", "reference_counted_from": "the Fermi level"}, "ground_state": {"method": "r²SCAN", "program": "our DFT code", "energy_above_hull_meV_per_atom": 0, "magnetic_order": "none"}, "run_times": {"this_property": ["Our DFT code, r²SCAN DFPT permittivity and Born charges with their ground state (5 atoms, 147 k-points, 147-point k-mesh for the density and further k-points of its own for the field's response): 16 s on 4 vCPUs (AMD EPYC).", "pydefect, image-charge correction: 2 s on 4 vCPUs (Intel Xeon).", "Its runs, timed or not, include those on its reference."]}}